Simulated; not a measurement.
{"formula": "Sr3CaRhO6", "space_group": "R-3c", "property": "surface energy and band edges", "of": {"face": "(1 0 -1 1)", "terminations": ["Sr, with O at 0.24 Å beneath it as cut", "O, with SrCa at 0.25 Å beneath it as cut"]}, "method": {"name": "r²SCAN on a slab, with HSE06 for the band edges that are marked so", "program": "dft", "known_error": "Magnets with a gap are untested, and on ten faces of other crystals ionisation energies were on average 0.8 eV too low in r²SCAN and 0.4 eV off in HSE06, and up to 1.7 and 1.1 too low."}, "notes": ["The slab was started in the crystal's magnetic order, and no other was tried at the face.", "The band edges given are the crystal's own.", "The surface stress is rough: in our test on one face of a metal, it went from 0.8 to 1.9 N/m with the mesh and the thickness.", "The moments are sizes, for each element's outermost atoms, however deep those lie. Each is within a sphere whose radius is about 0.4 of its atom's shortest bond, so a change in that bond at the face changes the value by that alone.", "The cut breaks 21.9 Sr–O (2.52 to 2.77 Å), 4.4 Ca–O (2.34 Å) and 2.2 Rh–O (2.07 Å) bonds per nm², for the two new faces together.", "The slab's two sides differ, so its energy and stress are their means, and any pair of numbers is in the order of the terminations.", "The slab's atoms weren't shaken in DFT, so any distortion that orders the orbitals at the face may have been missed. In our tests with a U on six faces whose ions have a choice of orbitals, shaking lowered two surface energies, by 12 and 23%.", "The slab is bare and stoichiometric. A learned potential (PET-OMat) chose its cut and starting positions, from which r²SCAN relaxed it, with its middle held. A reconstruction may have been missed.", "The remaining notes are on the crystal's structure and ground state.", "r²SCAN can choose the wrong magnetic order, or give one to a crystal that really has none."], "caution": "Some of these results are doubtful; see the notes after them.", "values": {"mean_surface_energy_J_per_m2": 1.24, "ionisation_energy_eV": [3.19, 2.99], "electron_affinity_eV": [3.07, 2.87], "ionisation_energy_hse06_eV": [4.76, 3.64], "electron_affinity_hse06_eV": [3.26, 2.13], "work_function_eV": [3.14, 2.94], "mean_tensile_surface_stress_averaged_over_directions_N_per_m": 0.2, "outer_atoms_move_out_from_slab_middle_A": [{"Sr": -0.26}, {"O": -0.13}], "moment_within_spheres_of_topmost_atoms_μB": [{"Rh": 0.55}, {"Rh": 0.52}], "their_moment_within_spheres_in_the_crystal_μB": [{"Rh": 0.53}, {"Rh": 0.53}]}, "structure": {"cell": {"a": 9.716, "c": 11.435}, "sites": [["Sr", "18e", 0.3653, 0, 0.25], ["Ca", "6a", 0, 0, 0.25], ["Rh", "6b", 0, 0, 0], ["O", "36f", 0.0238, 0.1794, 0.395]], "relaxed_in": "r²SCAN", "starting_structure": "a calculated one from the Materials Cloud three-dimensional crystals database, as copied in the data set Massive Atomic Diversity", "slab": {"atoms": 66, "thickness_A": 20.5, "surface_cell": {"a": 6.75, "b": 6.75, "gamma": 91.4}}}, "ground_state": {"method": "r²SCAN", "program": "dft", "energy_above_hull_meV_per_atom": 0, "magnetic_order": "ferromagnetic"}, "notes_on_the_results": {"notes": ["The slab has next to no gap. That may be because its faces have states of their own or charge passes between them, but also because its d or f electrons have filled other orbitals than in the crystal, so all its values are doubtful.", "HSE06 was run on a mesh that is coarse for a slab with no gap, so its band edges are less sure.", "HSE06 changes the step in potential across the face by 0.6 eV, far more than usual, so its band edges are less sure.", "The remaining notes are on the crystal's structure and ground state.", "A distortion to a lower symmetry strains the crystal by up to 0.8% and shifts atoms by up to 0.04 Å, which is averaged out in the structure that is given.", "Without a U, the gap in r²SCAN of a compound with moments on an open d shell can be several times too narrow.", "The ground state leaves out spin–orbit coupling, which is strong on Rh, and can change or remove the moments, and with them the order and any gap."]}, "run_times": {"this_property": ["The learned potential PET-OMat, first guess at the structure, which DFT may not use (22 atoms): 13 s on 4 vCPUs (Intel Xeon).", "The learned potential PET-OMat, screening and relaxations of candidate slabs, 4 runs: from 61 s (at most 96 atoms, 1 face) to 4.2 min (at most 96 atoms, 10 faces) on 16 vCPUs (Intel Xeon), summing to 8.6 min.", "r²SCAN relaxation in a fixed cell, 9 runs (spin-polarised, cell with vacuum): from 3.1 min (66 atoms, 12 k-points, 7 steps) to 9.5 min (66 atoms, 36 k-points, 6 steps) on 16 vCPUs (AMD EPYC), summing to 44 min.", "r²SCAN relaxation in a fixed cell, 2 runs (110 atoms, 16 k-points, spin-polarised, cell with vacuum): 7.6 min (6 steps) and 9.6 min (8 steps) on 32 vCPUs (AMD EPYC).", "r²SCAN single point, 19 runs (spin-polarised): from 16 s (22 atoms, 81 k-points) to 14 min (66 atoms, 64 k-points, cell with vacuum) on 16 vCPUs (AMD EPYC), summing to 84 min.", "r²SCAN single point, 4 runs (110 atoms, 36 k-points, spin-polarised, cell with vacuum): 11 to 16 min each on 32 vCPUs (AMD EPYC), summing to 54 min.", "r²SCAN single point with band energies, 3 runs (spin-polarised): from 14 s (22 atoms, 54 k-points, bands at 1 k-point) to 11 min (66 atoms, 64 k-points, bands at 20 k-points, cell with vacuum) on 16 vCPUs (AMD EPYC), summing to 17 min.", "r²SCAN single point with band energies (22 atoms, 3×3×3 k-mesh, bands at 1 k-point, spin-polarised): 21 s on 4 vCPUs (AMD EPYC).", "r²SCAN single point with band energies, 2 runs (110 atoms, 36 k-points, bands at 14 k-points, spin-polarised, cell with vacuum): 14 min each on 32 vCPUs (AMD EPYC).", "HSE06 single point with band energies (22 atoms, 3×3×3 k-mesh, bands at 5 k-points, spin-polarised): 69 s on 16 vCPUs (AMD EPYC).", "HSE06 single point, unfinished (66 atoms, 6 k-points, spin-polarised, cell with vacuum): 5.0 h on 16 vCPUs (AMD EPYC).", "HSE06 single point, unfinished (66 atoms, 9 k-points, spin-polarised, cell with vacuum): 5.0 h on 32 vCPUs (AMD EPYC).", "HSE06 single point (44 atoms, 9 k-points, spin-polarised, cell with vacuum): 80 min on 16 vCPUs (AMD EPYC).", "HSE06 single point (66 atoms, 9 k-points, spin-polarised, cell with vacuum): 4.8 h on 32 vCPUs (AMD EPYC).", "Together these used 511 vCPU-hours.", "These runs were for 4 cuts of its faces together."]}}